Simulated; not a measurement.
{"formula": "Fr2Cu3FeF12", "space_group": "C2/m", "property": "magnetic ground state among collinear orders", "method": {"name": "r²SCAN+U (U = 2.5 eV on Fe)", "program": "dft", "known_error": "On oxides and halides with a U in our tests, it told rightly whether a magnet has a net moment or is an antiferromagnet in 158 of 184, missed measured ordered moments by 0.3 μB on average, and gave an order to 10 of 11 that really have none."}, "notes": ["The moments are spins alone, and a site's is that within a sphere whose radius is about 0.4 of its atom's shortest bond.", "A label such as Cu2 counts that element's sites, in the structure's order.", "The values with spin–orbit coupling rest on a further run, with no atom moved and the spins started along c. All the others leave it out.", "The polarisation is averaged over about 0.1 eV.", "Nearly all the compounds of Fr from which the hull is built are copies of like elements' compounds, so a missing competing phase is likelier than usual."], "caution": "Some of these results are doubtful; see the notes after them.", "structure": {"cell": {"a": 12.362, "b": 7.313, "c": 7.462, "beta": 124.82}, "sites": [["Fr", "4i", 0.3809, 0, 0.6377], ["Cu", "2a", 0, 0, 0], ["Cu", "4e", 0.25, 0.25, 0], ["Fe", "2c", 0, 0, 0.5], ["F", "4i", 0.08, 0, 0.3462], ["F", "4i", 0.3167, 0, 0.0573], ["F", "8j", 0.1226, 0.1925, 0.6892], ["F", "8j", 0.1241, 0.1889, 0.0598]], "relaxed_in": "r²SCAN+U (U = 2.5 eV on Fe)", "starting_structure": "a guess, made by putting other elements into another crystal's structure, with its cell estimated from like compounds, by learned potentials and a fit to DFT's volumes"}, "values": {"magnetic_order": "ferrimagnetic", "kind_of_order_is_decided_in_this_method": true, "net_moment_μB_per_formula_unit": 3.0, "magnetisation_T": 0.13, "site_moments_μB": {"Cu2": -1.0, "Cu1": 0.71, "Fe": 4.01, "F1": 0.09, "F2": -0.11, "F4": -0.03}, "spin_polarisation_at_fermi_level_percent": 75, "whole_band_gap_of_the_insulating_spin_eV": 1.23, "with_spin_orbit": {"sizes_of_spin_moments_μB": {"Cu": {"from": 0.71, "to": 1.0}, "Fe": 4.01}, "net_spin_moment_μB_per_formula_unit": 3.0}, "without_it_on_the_same_k_points": {"sizes_of_spin_moments_μB": {"Cu": {"from": 0.71, "to": 1.0}, "Fe": 4.01}, "net_spin_moment_μB_per_formula_unit": 3.0}, "list_of_orders": [{"order": "the ground state's order (spins opposed in 2/3 of the Cu–Cu pairs at 3.61 Å, 2/3 of the Cu–Fe pairs at 3.70 Å and 2/3 of the Cu–Cu pairs at 6.25 Å)", "energy_meV_per_magnetic_atom": -37}, {"order": "Cu opposed to Fe (spins opposed in none of the Cu–Cu pairs at 3.61 Å, all of the Cu–Fe pairs at 3.70 Å and none of the Cu–Cu pairs at 6.25 Å)", "energy_meV_per_magnetic_atom": -37}, {"order": "spins opposed in 1/3 of the Cu–Cu pairs at 3.61 Å, 5/6 of the Cu–Fe pairs at 3.70 Å and 2/3 of the Cu–Cu pairs at 6.25 Å", "energy_meV_per_magnetic_atom": -32}, {"order": "parallel spins", "energy_meV_per_magnetic_atom": 0}]}, "ground_state": {"method": "r²SCAN+U", "program": "dft", "energy_above_hull_meV_per_atom": 0}, "notes_on_the_results": {"notes": ["By their coarse meshes of k-points, the list's energies can be several meV off.", "The crystal's relaxation began in space group R-3m with 18 atoms in the primitive cell, and didn't keep that symmetry.", "Spins are opposed in all of the Cu1–Cu2 pairs at 3.59 Å and in none of the Cu2–Cu2 pairs at 3.66 Å. The pairs that F bridges at over 140° are Cu–F–Cu at 3.59 Å (140°), all opposed; and Cu–F–Fe at 3.69 Å (141°), all opposed.", "This is the lowest state found from 14 collinear starts. The list's distances and energies, per Cu or Fe atom, are from rougher runs with fewer k-points, on the structure relaxed from parallel spins. With the two compared states relaxed and with the full k-points, this state lies 62 meV per Cu or Fe atom below parallel spins. The list leaves out further states, from −30 up.", "The electrons with a U may settle in several states, and this is the lowest that a search found in this cell.", "It is a half-metal, with its gap in the minority spin. The polarisation's average reaches an edge of that gap, so the polarisation isn't a half-metal's 100% in the other spin, and the crystal may only be near one.", "The crystal comes out as a metal with its U, which suits insulators: a U favours moments, and an order of charges or orbitals that would open a gap can be missed."]}}